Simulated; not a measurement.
{"formula": "Sb2Te2Se", "space_group": "R-3m", "property": "relaxed structure and ground state", "method": {"name": "r²SCAN", "program": "VASP 6.6.1", "in_general": "The crystal is relaxed with density functional theory in VASP, a plane-wave PAW code, using r²SCAN, a meta-GGA functional, with spin. DFT starts from a learned potential's guess (PET-MAD or PET-OMat) where that lies near the starting structure, and from the starting structure too where the guess goes far. A few collinear magnetic orders are tried wherever a moment survives, and the relaxation keeps the starting symmetry unless such an order lowers it. All this is at 0 K, for perfectly ordered crystals, without zero-point energy, spin–orbit coupling, a Hubbard U or long-range dispersion forces. VASP gives the energies, forces and stresses, and our own optimiser moves the atoms and the cell, with the stress corrected for the finite cutoff.", "caveats": ["Spin–orbit coupling, which is left out, may narrow or close this gap. In our tests on 257 tellurides, pooled over methods from PBE and r²SCAN to hybrids and G₀W₀, it took 0.2 eV off the gap in the median, and up to 0.6."]}, "values": {"volume_Å3_per_atom": 32.28, "density_g_per_cm3": 5.94, "formation_energy_eV_per_atom": -0.195, "cohesive_energy_eV_per_atom": 2.62, "band_gap_eV": 0.35, "least_direct_gap_eV": 0.35, "magnetic_order": "none"}, "structure": {"cell": {"a": 4.223, "c": 31.346}, "sites": [["Sb", "6c", 0, 0, 0.3906], ["Te", "6c", 0, 0, 0.2209], ["Se", "3a", 0, 0, 0]], "relaxed_in": "r²SCAN", "starting_structure": "a measured one from the Crystallography Open Database", "before_relaxation": {"space_group": "R-3m", "cell": {"a": 4.188, "c": 29.937}, "sites": [["Sb", "6c", 0, 0, 0.3942], ["Te", "6c", 0, 0, 0.2146], ["Se", "3a", 0, 0, 0]]}}, "measured": ["Measured at 302 K: a = 4.188 Å and c = 29.937 Å (Anderson and Krause, Acta Crystallographica B, 1974; COD 9007591). The relaxed volume is 6.5% larger. In the measured cell, the relaxed fractional coordinates put every atom within 0.19 Å of its measured place."], "notes_on_the_results": {"notes": ["Relaxed Sb₂Te₂Se: space group R-3m, 5 atoms in the primitive cell, 32.28 Å³ per atom, 5.94 g/cm³", "Neighbours: Sb has 3 Te at 2.99 Å and 3 Se at 3.03 Å [SbTe₃Se₃ octahedron]. Te has 3 Sb at 2.99 Å. Se has 6 Sb at 3.03 Å.", "The strongest bonds, judged by their lengths, form layers, and the shortest contact between those is Te–Te at 4.19 Å.", "DFT ends in this structure both from the starting structure and from a learned potential's guess.", "Formation energy: −0.195 eV per atom, from rhombohedral Sb (space group R-3m), trigonal Te (space group P3_121) and trigonal Se (space group P3_121).", "Magnetism: no moments survive from a start with parallel spins.", "Band gap (r²SCAN): 0.35 eV, direct, at Γ. Spin–orbit coupling, which is left out, may narrow or close this gap. In our tests on 257 tellurides, pooled over methods from PBE and r²SCAN to hybrids and G₀W₀, it took 0.2 eV off the gap in the median, and up to 0.6."]}, "run_times": {"this_calculation": ["VASP, r²SCAN single point, 2 runs (5 atoms, 49 k-points, spin-polarised, light settings): 33 to 34 s each on 4 vCPUs (AMD EPYC).", "The learned potential PET-OMat, finite-difference Hessian to precondition DFT's relaxation, 3 runs (5 atoms): 9 to 11 s each on 4 vCPUs (AMD EPYC), summing to 30 s.", "VASP, r²SCAN relaxation, 3 runs (5 atoms): from 1.9 min (50 k-points, 4 steps) to 2.5 min (100 k-points, 4 steps) on 4 vCPUs (AMD EPYC), summing to 6.5 min.", "VASP, r²SCAN single point with band energies (5 atoms, 144 k-points, bands at 105 k-points): 2.8 min on 4 vCPUs (AMD EPYC).", "Together these used 44 vCPU-minutes."]}}